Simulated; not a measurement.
{"formula": "Bi3In5S12", "space_group": "C2/m", "property": "point defect", "of": {"defect": "S on In's site", "site": ["In", "2a", 0, 0, 0]}, "method": {"name": "HSE06 supercell at one k-point, with the atoms held where r²SCAN left them after a search in PBEsol, and corrected for its size", "program": "VASP 6.6.1, with our DFT code for the band gap and the permittivities, and pydefect 0.10.1 for the correction"}, "notes": ["Only the nearest neighbours are listed, so longer bonds may be left out.", "The remaining notes are on the crystal's structure and ground state.", "With spin–orbit coupling a gap in r²SCAN is usually too narrow, so it needn't be nearer the real one than the gap without."], "caution": "The crystal's structure or ground state is in some doubt; see the notes after the results.", "structure": {"cell": {"a": 33.42, "b": 3.893, "c": 14.465, "beta": 90.37}, "sites": [["Bi", "4i", 0.1344, 0, 0.4855], ["Bi", "4i", 0.3228, 0, 0.7698], ["Bi", "4i", 0.447, 0, 0.2903], ["In", "2a", 0, 0, 0], ["In", "2c", 0, 0, 0.5], ["In", "4i", 0.0699, 0, 0.22], ["In", "4i", 0.2179, 0, 0.9161], ["In", "4i", 0.3264, 0, 0.2799], ["In", "4i", 0.4022, 0, 0.0058], ["S", "4i", 0.0057, 0, 0.3186], ["S", "4i", 0.0621, 0, 0.9013], ["S", "4i", 0.1144, 0, 0.6816], ["S", "4i", 0.1251, 0, 0.1028], ["S", "4i", 0.1931, 0, 0.3483], ["S", "4i", 0.2217, 0, 0.7372], ["S", "4i", 0.2277, 0, 0.0902], ["S", "4i", 0.3185, 0, 0.459], ["S", "4i", 0.3376, 0, 0.1016], ["S", "4i", 0.397, 0, 0.6897], ["S", "4i", 0.4473, 0, 0.473], ["S", "4i", 0.4661, 0, 0.8947]], "relaxed_in": "r²SCAN", "starting_structure": "a calculated one from the Materials Project"}, "values": {"host_band_gap_eV": 2.09, "stable_charges": [1, -1], "transition_levels": [{"charges": "+1/-1", "above_valence_band_eV": 0.79, "below_conduction_band_eV": 1.31}]}, "ground_state": {"method": "r²SCAN", "program": "our DFT code", "energy_above_hull_meV_per_atom": 10, "magnetic_order": "none"}, "notes_on_the_results": {"notes": ["Charges from +3 to −1 were calculated, in a supercell of 120 atoms whose images lie 11.7 Å apart. There, at one mean-value k-point, away from Γ, VASP relaxed 20 defect structures with PBEsol, and then, with r²SCAN, the best at each charge that the defect held. A relaxation stops, often at its first step in the second functional, once it is predicted to gain under 4 meV more in the first or 8 meV in the second, and that gain is counted. One that runs out of steps may have up to 50 meV left. The size correction (after Kumagai and Oba) uses a static permittivity of 28 to 63 by axis. Of three sites it is on the one that is lowest at a charge of +3, by 0.25 and 0.49 eV in PBEsol. Its other charges were started only there, and on another site its levels may differ. Of the ten sites that In has, only three were calculated.", "VASP then ran HSE06 on four of the defect's structures and on the perfect cell, with the atoms held. Those are the states that were stable in r²SCAN or might become so, and the hybrid hasn't tested any other charge. The valence-band top is the perfect cell's highest level, moved by r²SCAN's step from its k-point to the true top, and the gap of 2.1 eV is HSE06's by our DFT code. These values leave out spin–orbit coupling, which narrows the ground state's gap by 0.12 eV.", "As the Fermi level rises through the gap, the defect's charge goes from +1 to −1. (+1/−1) lies 0.79 eV above the valence-band top and 1.31 eV below the conduction-band bottom. It takes more than one electron at once (negative U), and there the charge 0 lies 0.10 eV higher.", "Counting from the valence-band top, the study from r²SCAN's energies, in the same gap, has (+1/0) at 0.75 eV; (0/−1) at 0.79 eV.", "At a charge of +1, it has 3 S at 2.09 to 2.18 Å, where In had 6 S at 2.53 to 2.72 Å (of which 3 S are now 2.96 to 3.18 Å away), and lies 0.5 Å off the site. At a charge of −1, it has 2 S at 2.08 Å, where In had 6 S at 2.53 to 2.72 Å (of which 4 S are now 3.06 to 3.13 Å away), and lies 0.5 Å off the site.", "The remaining notes are on the crystal's structure and ground state.", "The crystal's relaxation began in space group P1 with 40 atoms in the primitive cell, and ended within 0.03 Å of the higher symmetry of space group C2/m.", "The ground state's band edges weren't searched for again with spin–orbit coupling, so its gap with that may be too wide.", "Spin–orbit coupling narrows the gap in r²SCAN little, if at all. In our tests on such compounds of Pb, Bi or Po, that gap was typically 20 to 30% narrower than HSE06's, which may itself be too wide."], "on_the_method": {"known_error": "This sort of defect wasn't checked systematically, but donors' levels deeper than 0.1 eV were 0.3 eV from measured ones on average, and anion vacancies' 0.5 eV."}}, "run_times": {"this_property": ["Our DFT code, r²SCAN single point, 2 runs (40 atoms): 12 s (10 k-points) and 76 s (48 k-points) on 16 vCPUs (Intel Xeon).", "Our DFT code, HSE06 single point with band energies (40 atoms, 6 k-points, bands at 4 k-points): 5.5 min on 32 vCPUs (Intel Xeon).", "Our DFT code, r²SCAN single point with band energies (40 atoms, 20 k-points, bands at 4 k-points): 17 s on 16 vCPUs (AMD EPYC).", "Our DFT code, r²SCAN DFPT Γ-point phonons, permittivity and Born charges with their ground state (40 atoms, 20 k-points, further k-points of its own for the field's response): 21 min on 16 vCPUs (Intel Xeon).", "Our DFT code, r²SCAN DFPT Γ-point phonons with their ground state (40 atoms, 64 k-points): 74 min on 16 vCPUs (Intel Xeon).", "pydefect, finite-size charge corrections, 29 runs: 2 to 10 s each on 4 vCPUs, summing to 2.2 min.", "Its runs, timed or not, include those on the perfect crystal, and the semilocal search for the defect's structures."]}}